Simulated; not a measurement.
{"formula": "BaCa2Ge2", "space_group": "P2_1/m", "property": "orbital make-up of the electronic states", "method": {"name": "r²SCAN, with Löwdin's projections of the states", "program": "our DFT code", "known_error": "In our tests on 61 crystals, our DFT code and VASP agreed within 0.05 eV on a centre and 1 point on a share nine times in ten, but another choice of orbitals often changes a share by 10 to 60% of itself, and typically moves a centre by 0.1 eV, or by 0.3 for an early metal's d and 0.7 for a metal's p."}, "notes": ["Our DFT code projects the states on free atoms' orbitals, made orthogonal by Löwdin's method, and our own script averages over energy, so counts and shares are approximate.", "A shell's centre is the mean energy of the middle 80% of its filled states, over all its element's atoms, and its marks are the means around their 10% and 90% points. Its count includes its share of the bonds, so a formally empty shell has one too.", "Energies are from the Fermi level, and states are counted down to −17 eV. A shell may have gaps between its marks, so its centre is a mean and needn't be a level. Weight in a distant band can pull a mark far out, and the centre too.", "Densities of states are of both spins, and are converged to about 5%, except beside narrow peaks and in dips. Those at the Fermi level are averaged over about 0.1 eV, so beside a steep edge they take in its tail.", "The rest of the states lies in shells that aren't named, such as most elements' outer s, or in no orbital, as between the atoms. Most metals' empty p shells aren't projected on, so their neighbours' counts and shares take in part of that weight.", "The empty d shells of Ba and Ca are projected on for the shares, and not for the counts.", "The d shells of Ba and Ca are wide enough to take in part of the neighbours' states, so their weight at the Fermi level can be too high.", "These states are calculated without spin–orbit coupling, which would split Ba 5p."], "values": {"filled_shells": {"Ba 5p": {"electrons_per_atom": 6.0, "centre_eV": -13.9, "lower_mark_eV": -14.0, "upper_mark_eV": -13.8}, "Ge 4s": {"electrons_per_atom": 1.7, "centre_eV": -7.52, "lower_mark_eV": -9.4, "upper_mark_eV": -5.6}, "Ge 4p": {"electrons_per_atom": 4.0, "centre_eV": -1.26, "lower_mark_eV": -3.1, "upper_mark_eV": -0.4}}, "states_at_the_fermi_level_per_eV_per_atom": 0.26, "mean_states_per_eV_per_atom_in_ranges_from_the_fermi_level": {"−1.5 to 0 eV": 0.84, "−0.3 to 0 eV": 0.43, "0 to 0.3 eV": 0.16, "0 to 1.5 eV": 0.31}, "shares_at_the_fermi_level_percent": {"Ge 4p": 62, "Ca 3d": 18, "Ba 5d": 12, "Ge 4s": 3, "the rest": 5}, "states_at_the_fermi_level_per_eV_per_atom_of_its_element": {"Ba 5d": 0.15, "Ca 3d": 0.12, "Ge 4s": 0.02, "Ge 4p": 0.4}}, "structure": {"cell": {"a": 5.327, "b": 4.722, "c": 12.314, "beta": 95.74}, "sites": [["Ba", "2e", 0.1886, 0.25, 0.2471], ["Ca", "2e", 0.3331, 0.25, 0.88], ["Ca", "2e", 0.7507, 0.25, 0.5038], ["Ge", "2e", 0.2824, 0.25, 0.641], ["Ge", "2e", 0.8585, 0.25, 0.987]], "relaxed_in": "r²SCAN", "starting_structure": "a calculated one from the Alexandria database"}, "ground_state": {"method": "r²SCAN", "program": "our DFT code", "energy_above_hull_meV_per_atom": 71, "magnetic_order": "none"}, "notes_on_the_results": {"notes": ["Within 1.5 eV of the Fermi level the density of states, per eV and atom and averaged over about 0.1 eV, is highest (1.59) at −0.65 eV. It stays above half of that from −0.93 to −0.38 eV. Within 1.5 eV of the Fermi level it is lowest (0.069) at +0.50 eV."]}, "run_times": {"this_property": ["Our DFT code, r²SCAN single point with density of states, 2 runs (10 atoms, 168 k-points, 1,092-point k-mesh for the density of states): 53 to 55 s each on 16 vCPUs (AMD EPYC).", "Of these, the runs added for the analysis of the shells (methods run: r²SCAN) used 14 vCPU-minutes.", "Of these, the runs added for the analysis of the Fermi level (methods run: r²SCAN) used 15 vCPU-minutes.", "A calculation may also rest on runs that weren't added for it."]}}